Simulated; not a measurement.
{"formula": "NaV(HPO4)2", "space_group": "C2/c", "property": "band gap", "method": {"name": "HSE06, without phonons or spin–orbit coupling", "program": "dft", "known_error": "In our tests on seven magnetic oxides of Ti or V, HSE06's gap was 0.9 to 2.2 eV wider than the measured one."}, "notes": ["Whether the gap is direct is judged in the zone of the magnetic cell, which is twice as large as the crystal's primitive cell and folds its bands.", "Excitations within a partly filled d shell can absorb light far below this gap.", "The remaining notes are on the crystal's structure and ground state.", "r²SCAN+U can choose the wrong magnetic order, or give one to a crystal that really has none."], "structure": {"cell": {"a": 7.909, "b": 9.804, "c": 8.562, "beta": 107.93}, "sites": [["Na", "4c", 0.25, 0.25, 0], ["V", "4e", 0, 0.1465, 0.25], ["H", "8f", 0.1889, 0.4824, 0.5514], ["P", "8f", 0.2209, 0.0993, 0.6428], ["O", "8f", 0.0606, 0.1475, 0.5049], ["O", "8f", 0.1467, 0.4811, 0.4293], ["O", "8f", 0.1752, 0.0008, 0.7637], ["O", "8f", 0.1815, 0.2829, 0.2491]], "relaxed_in": "r²SCAN+U (U = 1 eV on V)", "starting_structure": "a calculated one from the Open Quantum Materials Database"}, "values": {"band_gap_eV": 3.37, "gap_type": "direct", "least_direct_gap_eV": 3.37, "sizes_of_the_largest_moments_within_atomic_spheres_μB": {"V": 1.55}}, "ground_state": {"method": "r²SCAN+U", "program": "dft", "energy_above_hull_meV_per_atom": 3, "band_gap_eV": 1.77, "magnetic_order": "antiferromagnetic"}, "run_times": {"this_property": ["HSE06 single point with band energies (56 atoms, 20 k-points, bands at 6 k-points, spin-polarised): 90 s on 32 vCPUs (Intel Xeon)."]}}